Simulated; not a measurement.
{"formula": "AuS", "space_group": "C2/m", "property": "spin–orbit splittings at the band edges", "method": {"name": "r²SCAN with spin–orbit coupling", "program": "dft", "known_error": "In our tests on 11 semiconductors with no atom heavier than tellurium, r²SCAN's split-off energies were typically 5% under the measured ones (in Carrier and Wei, arXiv:cond-mat/0403409), while its gaps are usually too narrow, and its spin splittings have had only one test against measurement (Sakano et al., arXiv:1205.3005)."}, "notes": ["The bands, and so the gap, were made self-consistent with spin–orbit coupling, with no atom moved.", "The crystal has an inversion, which with time reversal keeps every level twofold, so no band's spins are split.", "Coordinates of k are in the reciprocal axes of the conventional cell."], "caution": "The crystal's structure or ground state is in some doubt; see the notes after the results.", "structure": {"cell": {"a": 8.185, "b": 3.503, "c": 6.198, "beta": 103.96}, "sites": [["Au", "2a", 0, 0, 0], ["Au", "2d", 0, 0.5, 0.5], ["S", "4i", 0.1454, 0, 0.7253]], "relaxed_in": "r²SCAN+rVV10", "starting_structure": "a calculated one from the Open Quantum Materials Database"}, "values": {"r²SCAN_gap_without_the_coupling_eV": 0.57, "r²SCAN_gap_with_the_coupling_eV": 0.57, "valence_top_at": "zone-boundary point k = (1, 0, −0.5)", "conduction_bottom_at": "near k = (1, 0.3, 0)", "valence_spin_splitting_meV": 0, "valence_spin_splitting_coefficient_α_eV_Å": 0, "conduction_spin_splitting_meV": 0, "conduction_spin_splitting_coefficient_α_eV_Å": 0}, "ground_state": {"method": "r²SCAN+rVV10", "program": "dft", "energy_above_hull_meV_per_atom": 0, "magnetic_order": "none"}, "notes_on_the_results": {"notes": ["Without the coupling, neither edge is a threefold level that lies clear of the other bands, so no split-off energy is given.", "The remaining notes are on the crystal's structure and ground state.", "At its size, the gap in r²SCAN+rVV10 is typically 20 to 40% too narrow, by our tests, and can be under half the real one."]}, "run_times": {"this_property": ["r²SCAN single point, 2 runs (4 atoms): 5 s (480 k-points) and 9 s (120 k-points) on 4 vCPUs.", "r²SCAN single point with band energies, 3 runs (4 atoms, 240 k-points): from 12 s (bands at 41 k-points) to 28 s (bands at 370 k-points) on 4 vCPUs (Intel Xeon), summing to 54 s.", "r²SCAN+SOC single point with band energies (4 atoms, 192 k-points, with a search for the band edges): 50 s on 16 vCPUs (Intel Xeon).", "Together these used 18 vCPU-minutes."]}}